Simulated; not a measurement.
{"formula": "CaMgOS", "space_group": "Pca2_1", "property": "band gap", "method": {"name": "HSE06, without phonons or spin–orbit coupling, but for the values that name the coupling", "program": "dft", "known_error": "In our tests on crystals other than halides to which it gave 4 to 6 eV, HSE06 missed 14 measured band gaps by 0.4 eV on average, nearly always too narrow, and 28 edges of absorption by as much, either way."}, "notes": ["Coordinates of k are in the reciprocal axes of the conventional cell."], "values": {"band_gap_eV": 4.12, "gap_type": "indirect", "valence_top_at": "Γ", "conduction_bottom_at": "zone-boundary point k = (0, 0.5, 0)", "least_direct_gap_eV": 4.15, "least_direct_gap_at": "Γ", "band_gap_with_spin_orbit_eV": 4.1}, "structure": {"cell": {"a": 5.846, "b": 8.811, "c": 5.599}, "sites": [["Ca", "4a", 0.0004, 0.1668, 0], ["Mg", "4a", 0.1056, 0.5715, 0.0943], ["O", "4a", 0.0899, 0.5799, 0.4477], ["S", "4a", 0.0087, 0.1601, 0.4996]], "relaxed_in": "r²SCAN", "starting_structure": "a calculated one from the Open Quantum Materials Database"}, "ground_state": {"method": "r²SCAN", "program": "dft", "energy_above_hull_meV_per_atom": 128, "band_gap_eV": 3.45, "magnetic_order": "none"}, "notes_on_the_results": {"notes": ["The gap with spin–orbit coupling is HSE06's, less the 0.02 eV that the coupling takes from the gap in r²SCAN on this structure."]}, "run_times": {"this_property": ["HSE06 single point (16 atoms, 24 k-points): 13 s on 16 vCPUs (AMD EPYC).", "r²SCAN+SOC single point with band energies (16 atoms, 36 k-points, with a search for the band edges over many further k-points): 53 s on 16 vCPUs (AMD EPYC).", "Together these used 18 vCPU-minutes.", "Of these, the runs added for a study of the band edges with spin–orbit coupling (methods run: r²SCAN+SOC) used 14 vCPU-minutes.", "A calculation may also rest on runs that weren't added for it."]}}